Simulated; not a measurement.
{"material": "A free film of antipolar orthorhombic (Pbca) ZrO2 with (100) faces, 6 layers of cations thick, with its lattice free, bare", "series": ["A free film of antipolar orthorhombic (Pbca) ZrO2 with (100) faces, 6 layers of cations thick, bare. What changes is the strain.", "A free film of ZrO2 with faces that come from the fluorite cube's {100}, 6 layers of cations thick, with its lattice free, bare. What changes is the phase and its face.", "A free film of a compound in the phase antipolar orthorhombic (Pbca) with (100) faces, 6 layers of cations thick, with its lattice free, bare. What changes is the compound."], "method": "Plane-wave PAW DFT in VASP 6.6.1, with static nuclei and a 600 eV cutoff, on a neutral periodic film of Zr12O24 with 14 Å of vacuum and a dipole correction. It was cut from the crystal's r²SCAN+rVV10 structure (indexed on a cell of 10.068, 5.263 and 5.085 Å at 90.0°, 90.0° and 90.0°), with a face of 5.085 × 5.263 Å at 90.0°. Energies are on a 2×2 k-mesh that is shifted off Γ. Levels are on a 2×2 one with Γ, which can miss a band's edge, and so are HSE06's energies, as differences from r²SCAN+rVV10's. One-shot HSE06 is HSE06's energy and levels on r²SCAN+rVV10's orbitals, without self-consistency. There is no vibrational energy, substrate or electrode. It began as the film that was found at that lattice with the help of the learned potential PET-MAD, whose search is in its own record, and r²SCAN+rVV10 then relaxed its atoms and its face's cell, with steps from PET-MAD. Areas are those before that, and its bonds are compared with the crystal's with that strain undone. Every atom was free, with no symmetry. The other functionals' values are single points on that structure and on its crystal's. By our own marks, a film keeps its phase if at most a twentieth of its middle layers' bonds break, as few are new, and as vectors they lie within 0.35 Å of the crystal's on average. A bond that moves by over 1.2 Å counts as broken.", "known_errors": ["r²SCAN+rVV10's bare surface energies, as means over Wulff shapes, against 17 measured on oxides, nearly all by calorimetry on powders: 28% off on average (our mark is 25%), and 7 are too large in size; the changes between them are 79% off (mark 50%), and 37 of 49 go the right way. This missed our marks. The measurements disagree too: monoclinic ZrO2 has 3.45 J/m² by its heat of solution (Radha et al., 2009), and 1.93 by that of adsorbing water (Drazin and Castro, 2015).", "r²SCAN+rVV10's shifts of the outer atoms, against 18 from diffraction on TiO2, Al2O3, MgO and ZnO: 64% off on average (our mark is 40%), and 12 are too large in size; 16 of 18 have the right sign. This missed our marks.", "The crystals' ionisation energies in HSE06, one-shot or self-consistent, against 9 from photoemission on oxides and GaN: 7% off on average (our mark is 10%), and 3 are too large in size; the changes between them are 71% off (mark 50%), and 24 of 27 go the right way. This missed our marks.", "A search with twice the effort, from another seed, found a lower form, by over 0.02 J/m², in 0 of 40 bare films that keep their phase. The largest gain was 0.00 J/m², or 0% of their mean surface energy.", "The records give the forms so found, but a film with no such start may have missed as much.", "In PBEsol, Quantum ESPRESSO's energies for each area differ from VASP's by 1.1% on average, in 82 of our bare films.", "On average over the 319 of our bare ZrO2 films that had both, one-shot HSE06 differs from self-consistent HSE06 by 0.2% in the energy for each area, +0.05 eV (+0.6%) in the ionisation energy and +0.12 eV (+2.4%) in the gap."], "doubts": ["Some of these results are doubtful; see the notes after them."], "thickness_at_the_crystal's_density_nm": 1.51, "r²SCAN+rVV10_phase": "Of the 40 bonds that its middle has as cut, it has broken 0, and it has made 0 new. As vectors they lie 0.03 Å from the crystal's. The coordination there is 6.9. So it keeps its phase.", "energies": {"about": "The film's energy over that of its crystal, for the area of its two faces, so it's their mean.", "surface_energy_J_per_m2": {"r²SCAN+rVV10": 2.102, "r²SCAN": 1.855, "PBEsol": 1.712, "LDA": 1.951, "one-shot HSE06": 1.733, "HSE06": 1.729, "spread_as_percent_of_the_main_value": 19}, "the_compound's_usual_phase": "monoclinic (P2₁/c)", "the_film's_energy_over_that_phase's_crystal_meV_per_cation": {"r²SCAN+rVV10": 606.1, "r²SCAN": 556.2, "PBEsol": 517.7, "LDA": 569.5, "one-shot HSE06": 537.0, "HSE06": 536.6}, "its_own_crystal's_part_of_that_meV_per_cation": {"r²SCAN+rVV10": 21.0, "r²SCAN": 39.8, "PBEsol": 41.0, "LDA": 26.4, "one-shot HSE06": 54.5, "HSE06": 55.1}}, "r²SCAN+rVV10_stress": {"principal_strains_percent": [1.21, -0.52], "energy_gained_by_freeing_the_lattice_meV_per_cation": 4.7}, "levels_eV": {"the_top's_vacuum_over_the_bottom's": {"r²SCAN+rVV10": 0.0, "r²SCAN": 0.0, "PBEsol": 0.0, "LDA": 0.0, "HSE06": 0.0}, "about_the_edges": "Against the vacuum beside each face. The film's own edges are its last filled and first empty levels, wherever in the film they lie. The crystal's edges are those of the bulk, placed by the mean potential at the middle layers' cations, so they leave out surface states and confinement.", "the_film's_own_edges": {"r²SCAN+rVV10": {"top": {"ionisation_energy": 7.45, "electron_affinity": 3.39}, "bottom": {"ionisation_energy": 7.45, "electron_affinity": 3.39}, "gap": 4.06}, "one-shot HSE06": {"top": {"ionisation_energy": 8.19, "electron_affinity": 2.95}, "bottom": {"ionisation_energy": 8.19, "electron_affinity": 2.95}, "gap": 5.24}, "HSE06": {"top": {"ionisation_energy": 8.17, "electron_affinity": 3.03}, "bottom": {"ionisation_energy": 8.17, "electron_affinity": 3.03}, "gap": 5.13}}, "the_crystal's_edges": {"r²SCAN+rVV10": {"top": {"ionisation_energy": 7.87, "electron_affinity": 3.52}, "bottom": {"ionisation_energy": 7.87, "electron_affinity": 3.52}, "gap": 4.35}, "one-shot HSE06": {"top": {"ionisation_energy": 8.62, "electron_affinity": 3.05}, "bottom": {"ionisation_energy": 8.62, "electron_affinity": 3.05}, "gap": 5.57}, "HSE06": {"top": {"ionisation_energy": 8.64, "electron_affinity": 3.16}, "bottom": {"ionisation_energy": 8.64, "electron_affinity": 3.16}, "gap": 5.48}}}, "r²SCAN+rVV10_structure": {"about": "Coordinations are Hoppe's effective ones, with their weighted bond lengths. An anion's charge is Bader's, with its hydrogens'. A face's anions are those down to 1.2 Å under its outer layer of cations.", "space_group_within_0.05_A": "P2_1/c", "its_cut_leaves_two_like_faces": true, "the_crystal": {"coordination": 6.8, "bond_A": 2.151, "bader_charge_e": 2.68, "anions": ["8 O on 3 cations at 2.12 Å, -1.33 e", "8 O on 4 cations at 2.19 Å, -1.35 e"]}, "layers_of_cations_from_the_top": {"coordination": [5.4, 6.8, 6.9, 6.9, 6.8, 5.4], "bond_A": [2.088, 2.149, 2.155, 2.155, 2.149, 2.088], "bader_charge_e": [2.59, 2.67, 2.68, 2.68, 2.67, 2.59]}, "spacings_between_them_A": [2.267, 2.712, 2.314, 2.712, 2.267], "their_changes_from_the_crystal's_percent": [-2.5, 0.1, -0.4, 0.1, -2.5], "each_face's_anions_and_any_foreign_ones_inside": {"top": ["2 O on 2 cations at 1.98 Å, -1.22 e", "2 O on 4 cations at 2.23 Å, -1.38 e"], "bottom": ["2 O on 2 cations at 1.98 Å, -1.22 e", "2 O on 4 cations at 2.23 Å, -1.38 e"]}, "cell_A": [[5.147, 0.0, 0.0], [0.0, 5.235, 0.0], [0.0, 0.0, 28.3]], "fractional_positions": {"O": "0.5827 0.3364 0.7524; 0.0828 0.1611 0.7523; 0.5059 0.7680 0.6878; 0.0059 0.7295 0.6878; 0.4947 0.2457 0.6662; 0.9947 0.2519 0.6662; 0.8764 0.8722 0.6030; 0.3764 0.6253 0.6030; 0.3710 0.1225 0.5743; 0.8709 0.3748 0.5742; 0.0009 0.7600 0.5082; 0.5009 0.7370 0.5082; 0.4982 0.2600 0.4918; 0.9982 0.2369 0.4918; 0.1281 0.6224 0.4257; 0.6281 0.8747 0.4257; 0.6226 0.3720 0.3970; 0.1227 0.1251 0.3970; 0.5044 0.7518 0.3338; 0.0044 0.7455 0.3338; 0.9931 0.2679 0.3122; 0.4931 0.2294 0.3122; 0.9163 0.8363 0.2476; 0.4164 0.6611 0.2476", "Zr": "0.2636 0.4331 0.7168; 0.7635 0.0645 0.7168; 0.2499 0.9545 0.6367; 0.7499 0.5428 0.6367; 0.2461 0.4614 0.5409; 0.7461 0.0355 0.5409; 0.7530 0.5355 0.4591; 0.2530 0.9614 0.4591; 0.7492 0.0428 0.3633; 0.2492 0.4545 0.3633; 0.2355 0.9329 0.2832; 0.7355 0.5644 0.2832"}}, "notes_on_the_results": {"doubts": ["It isn't the lowest form, as even at the crystal's own lattice a film that we count as having left this phase lies 0.31 J/m² lower in r²SCAN+rVV10."]}, "run_times": ["a crystal's r²SCAN+rVV10 relaxation in VASP, with steps from PET-MAD, 2 runs (12 to 24 atoms): 274 to 554 s each on 16 vCPUs (AMD EPYC).", "a search of the faces with the learned potential PET-MAD, 2 runs (36 atoms): 247 to 404 s each on 16 vCPUs (AMD EPYC, Intel Xeon).", "a film's r²SCAN+rVV10 relaxation in VASP, with steps from PET-MAD, 5 runs (36 atoms): 351 to 1,278 s each on 16 vCPUs (AMD EPYC, Intel Xeon).", "relaxations with the learned potential PET-MAD, 6 runs (36 atoms): 47 to 71 s each on 8 vCPUs (AMD EPYC, Intel Xeon).", "a film's single points in VASP, in r²SCAN+rVV10, r²SCAN, PBEsol and the LDA, with Bader's charges by critic2 (36 atoms): 711 s on 16 vCPUs (Intel Xeon).", "a film's one-shot HSE06 single point in VASP, after one in r²SCAN+rVV10 (36 atoms): 400 s on 16 vCPUs (Intel Xeon).", "a film's HSE06 single point in VASP, after one in r²SCAN+rVV10 (36 atoms): 2,049 s on 32 vCPUs (AMD EPYC).", "a crystal's single points in VASP, in r²SCAN+rVV10, r²SCAN, PBEsol and the LDA, with Bader's charges by critic2 (24 atoms): 333 s on 8 vCPUs (AMD EPYC).", "a crystal's one-shot HSE06 single point in VASP, after one in r²SCAN+rVV10, 2 runs (24 atoms): 216 to 330 s each on 16 vCPUs (AMD EPYC).", "a crystal's HSE06 single point in VASP, after one in r²SCAN+rVV10, 3 runs (12 to 24 atoms): 1,148 to 4,087 s each on 32 vCPUs (AMD EPYC).", "a crystal's single points in VASP, in r²SCAN+rVV10, r²SCAN, PBEsol and the LDA, with Bader's charges by critic2, 2 runs (12 to 24 atoms): 179 to 523 s each on 16 vCPUs (AMD EPYC).", "a crystal's one-shot HSE06 single point in VASP, after one in r²SCAN+rVV10 (12 atoms): 197 s on 8 vCPUs (AMD EPYC)."]}